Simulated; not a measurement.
{"formula": "CaZnGe", "space_group": "P6_3/mmc", "property": "optical response and colour of a metal", "method": {"name": "r²SCAN", "program": "dft", "known_error": "In our tests on 21 metals, its reflectance near 633 nm missed the measured one by 4 percentage points in the median, but by 19 to 28 in copper, TiN and AuAl₂, and in an earlier test by 38 in VN."}, "notes": ["The spectrum is that of independent particles, without local fields or spin–orbit coupling. The free electrons' damping isn't calculated, but taken as 0.1 eV. The transitions between bands are smeared by 0.1 eV, and their lifetimes, which would smooth peaks and dips, are left out.", "A reflectance is a flat surface's at normal incidence, and the colour is that of its mirror reflection in daylight. They and ε are means over polarisations. The film is free-standing and has that mean ε, and the sunlight is AM1.5G. The sphere is far smaller than the wavelength, and a value for a range is a mean over photon energy. The dip is the lowest clear local minimum from 390 to 750 nm, and its place is only rough.", "The lowest plasmon is taken as the first energy at which ε₁ rises through zero with an ε₂ under 2, or under 5 if that zero is sharp. The strongest peak of energy loss can lie far higher. Over 8 eV ε₁ often grazes zero, so the plasmon can be many eV wide, and another zero could have counted. Its energy hasn't been tested against measurement.", "The remaining notes are on the crystal's structure and ground state.", "A crystal with this formula and space group has been made, but this one began from another, predicted structure, and needn't have the same arrangement of atoms."], "values": {"unscreened_plasma_energy_of_free_electrons_eV": 2.61, "least_unscreened_plasma_energy_over_polarisations_eV": 2.12, "polarisation_of_plasmon_and_onset": "across c", "lowest_plasmon_eV": 13.34, "interband_onset_eV": null, "reflectance_percent": {"450 nm": 43, "550 nm": 52, "633 nm": 48, "650 nm": 46}, "permittivity_at_633_nm": {"ε1": 19, "ε2": 18}, "dip_in_reflectance": {"wavelength_nm": 410, "reflectance_percent": 37}, "interband_ε2": {"0.5 eV": 12, "0.75 eV": 16, "1 eV": 15, "1.25 eV": 5.3, "1.5 eV": 7.3, "2 eV": 21, "3 eV": 9.2, "5 eV": 7.4}, "colour_CIELAB": {"L*": 77, "a*": -7, "b*": 8, "C*": 11}, "sunlight_absorbed_by_an_opaque_piece_percent": 56, "daylight_through_a_10_nm_film_percent": 18, "width_of_hyperbolic_range_eV": 0.0, "absorption_of_a_small_sphere_in_water_um2_per_um3": {"400 to 700 nm": 14, "700 to 1350 nm": 5.3}, "mean_interband_ε2_from_800_to_2500_nm": 12}, "structure": {"cell": {"a": 4.222, "c": 17.044}, "sites": [["Ca", "2a", 0, 0, 0], ["Ca", "2b", 0, 0, 0.25], ["Zn", "4f", "1/3", "2/3", 0.1254], ["Ge", "4f", "1/3", "2/3", 0.6224]], "relaxed_in": "r²SCAN", "starting_structure": "a calculated one from the Alexandria database"}, "ground_state": {"method": "r²SCAN", "program": "dft", "energy_above_hull_meV_per_atom": 28, "magnetic_order": "none"}, "notes_on_the_results": {"notes": ["The free electrons' plasma energy is 2.61 eV (2.8 across c and 2.1 along c). The plasmon is given for light polarised across c, where the crystal conducts best. That polarisation's ε₁ first rises through zero at 0.65 eV, but with an ε₂ of 18 that is too damped to count as a plasmon. The lowest zero that is sharp, or has little loss, is the plasmon at 13.34 eV. By axis, the lowest plasmons are: none under 8 eV (a zero at 0.65 eV is too damped) across c and 0.45 eV along c.", "Up to 8 eV, the mean ε₂ of the transitions between bands has local peaks of 23 at 0.9 eV, 27 at 2.2 eV and 14 at 3.6 eV. For light polarised across c, the ε₂ of the transitions between bands is already over 1 at 0.3 eV, the lowest energy that is looked at, so no onset is given. A clear window, in which it stays under 1 just above the plasmon, is looked for only where the plasmon lies under 5 eV.", "At 633 nm, depending on the polarisation, it reflects 51% across c and 43% along c, a contrast of 8 points.", "Between 0.5 and 5 eV, a small sphere of it in water absorbs with its most prominent peak at 1.12 eV, where its cross-section for each volume is 11 μm² per μm³ and ε is −2.2 + 5.8i for the polarisation that absorbs most. By 5 eV that cross-section has risen further, to 68. The sphere's plasmon needs ε₁ near −3.5 and a small ε₂.", "From 3.62 eV to 5.26 eV, ε₁ is negative for one polarisation and positive for another, and that is the widest of several such stretches. But to count as hyperbolic it has to be larger in size than ε₂ in both, and no such range is 0.05 eV wide. Within that stretch it comes nearest at 4.24 eV, where ε is −5.5 + 11i across c and 4.2 + 8.2i along c.", "The remaining notes are on the crystal's structure and ground state.", "The crystal lies 28 meV per atom above another structure of this formula, one from the Materials Project in space group P6_3/mmc too but with its atoms arranged differently."]}, "run_times": {"this_property": ["r²SCAN single point with independent-particle optics (12 atoms, 300 k-points, 168 bands, k·p interpolation between the k-points): 2.1 min on 4 vCPUs (Intel Xeon)."]}}